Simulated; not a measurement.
{"step": "(MeCp)* → cyclo[C(CH2)CHCHCHCH]* + H*", "abbreviations": {"MeCp": "methylcyclopentadienyl, C6H7"}, "face": "Al₃Sc(111)", "about": "Part of a network of reactions for the thermal atomic layer deposition of Al3Sc on itself. The slab was cut from the crystal at rev-vdW-DF2's lattice (a = 4.094 Å), and is 7.3 Å thick, with its lowest 50% of atoms held and Al and Sc outermost. In rev-vdW-DF2 it had the lowest surface energy of 9 endings of 5 low-index faces that aren't polar, each in its smallest cell, at chemical potentials midway between those of the film's equilibria with its two neighbouring solids. In rev-vdW-DF2's tests of this slab with Cl, CO and an adatom, a finer k-mesh than the energies' moved an energy of adsorption by up to 0.03 eV (2.3%), a wider cell (where the site was the same) by 0.04 eV (2.8%), and more held layers by 0.11 eV (7.6%), where the percentages are of those energies' mean size.", "method": "Plane-wave PAW DFT in our DFT code. rev-vdW-DF2 made the structures and vibrations, from starts that learned potentials proposed, and r²SCAN+rVV10, optB88-vdW and RPBE are single points on those structures. optB88-vdW is close kin to rev-vdW-DF2, so their agreement shows little, and RPBE has no dispersion, so it binds large fragments too weakly. A star marks what is adsorbed. Each fragment is alone in its cell on a clean face, where a film that grows is crowded and rough. Energies are electronic, with no zero-point energy unless they say so. The slab is Al48Sc16, with its lowest 32 atoms held, in a cell of 1.16 nm² by 25 Å, with a dipole correction. Its k-mesh is 2×2 shifted for structures and 3×3 shifted for energies, which are extrapolated from a Gaussian smearing of 0.2 eV. Each energy had a search for lower electronic states. rev-vdW-DF2's also tested for a magnet, and the other methods have spin only where it found one. Wavenumbers are with the slab held still, so by the reduced mass the stretch of a bond to one of its atoms is too low, by up to about half where that atom is much the lighter. Reactants and products are each at their lowest found, and apart, from runs that aren't among those timed here. Atoms count as bonded within 1.22 times the sum of their covalent radii plus 0.1 Å, and hollows of different stacking aren't told apart.", "search": "The learned potential PET-MAD began 18 scans and 40 guesses with the bonds half made, and refined the lowest, which it also tried at 24 other places. Another learned potential climbed from 32 copies of the lowest tops. DFT tried 4 of the lowest paths, and a lower one may exist. Moves between sites and conformers are taken to be faster than the step. One calculator jumped between all these structures, which is the likely cause of any warning on its trajectory's energy.", "known_errors": ["Against 15 barriers of small molecules on Ru, Rh, Ir and NiAl, derived from measurements (three are those of functionals that match molecular beams, one of them RPBE), the mean absolute error was 0.41 eV (46% of the mean size) in rev-vdW-DF2, 0.50 (55%) in r²SCAN+rVV10, 0.35 (39%) in optB88-vdW and 0.16 (18%) in RPBE. On average rev-vdW-DF2 put the 7 from the gas 0.56 eV (77%) too low, the 5 splittings on the surface 0.29 eV (31%) too low and the 3 recombinations 0.28 eV (22%) too high. In rev-vdW-DF2, 29 differences between them of over 0.2 eV (0.87 on average) were 58% off, and 86% had the right sign. So rev-vdW-DF2 missed our pass mark (0.2 eV and 25%, with differences under 50% off and 85% right in sign). RPBE met it. Trends between faces are barely tested. No measured case had a halogen, a precursor or a large ligand, or was on Mo or a silicide.", "A random 162 steps were searched again on PET-MAD alone, about three times as hard and from another seed. In rev-vdW-DF2 its top was over 0.1 eV lower (about 14% of a typical barrier) in 24, and that much higher in 11. Only 10 of the lower ones were converged saddles that lead to the products, and those were at most 0.5 eV lower.", "As a test of the program alone, VASP made r²SCAN+rVV10 single points on the same structures for 1099 steps of smaller fragments without spin. Its barriers differed from our DFT code's by a mean 0.004 eV (0.6% of their mean size), and by at most 0.03."], "outcome": "The top is a saddle that was converged on DFT's forces, with a negative curvature along its mode. DFT relaxations from its two sides gave the structures before and after it. Those could stop at 0.05 eV/Å, so either may be a shelf and no true minimum.", "top_above_the_reactants_eV": {"rev-vdW-DF2": 1.32, "r²SCAN+rVV10": 1.33, "optB88-vdW": 1.35, "RPBE": 1.45, "range": "0.13 eV, 10% of their mean size (0.03 eV without RPBE)"}, "reaction_energy_eV": {"rev-vdW-DF2": 0.07, "r²SCAN+rVV10": 0.02, "optB88-vdW": 0.08, "RPBE": 0.29, "range": "0.27 eV, 235% of their mean size (0.06 eV without RPBE)", "signs": "too near zero to tell"}, "rates": {"about": "By transition-state theory, at kT/h over the highest in free energy of the top and the two sides, with no tunnelling, diffusion or count of equivalent paths. Where two fragments meet, a constant is per site, and is to be multiplied by both coverages. The adsorbate's atoms vibrate harmonically on a rigid slab, with imaginary modes and those under 50 cm⁻¹ raised to that, which understates the entropy of what is loosely bound.", "°C": [200, 300, 400], "forward": {"rev-vdW-DF2_zero_point_change_to_the_top_eV": -0.19, "rev-vdW-DF2_prefactor_over_the_top_at_300_°C_per_s": "3.4e+12", "log10_rate_constant_per_s": {"rev-vdW-DF2": [0.5, 2.6, 4.2], "r²SCAN+rVV10": [0.4, 2.5, 4.1], "optB88-vdW": [0.2, 2.4, 3.9], "RPBE": [-1.0, 1.4, 3.2], "range": [1.5, 1.2, 1.0], "range_without_RPBE": [0.3, 0.2, 0.3]}}, "backward": {"rev-vdW-DF2_zero_point_change_to_the_top_eV": -0.05, "rev-vdW-DF2_prefactor_over_the_top_at_300_°C_per_s": "2.3e+13", "log10_rate_constant_per_s": {"rev-vdW-DF2": [0.5, 2.8, 4.4], "r²SCAN+rVV10": [-0.2, 2.3, 4.0], "optB88-vdW": [0.3, 2.6, 4.3], "RPBE": [1.4, 3.6, 5.1], "range": [1.6, 1.3, 1.1], "range_without_RPBE": [0.7, 0.5, 0.4]}}}, "in_rev-vdW-DF2": {"apart": {"(MeCp)*": "C to 1 Sc (×5)", "cyclo[C(CH2)CHCHCHCH]*": "C to 1 Al; C to 1 Sc (×5)", "H*": "H to 2 Al and 1 Sc"}, "along_the_path": {"before": {"eV_against_the_top_on_the_structures_mesh": -0.41, "parting_C1–H4_Å": 1.14, "bonded": "C to 1 Sc (×2); H to 1 Sc"}, "top": {"eV_against_the_top_on_the_structures_mesh": 0.0, "parting_C1–H4_Å": 1.65, "bonded": "C to 1 Sc (×2); H to 1 Al and 1 Sc; C to 1 Al (×2)"}, "after": {"eV_against_the_top_on_the_structures_mesh": -0.53, "parting_C1–H4_Å": 2.85, "bonded": "C to 1 Sc (×2); H to 2 Al and 1 Sc; C to 1 Al (×2)"}}, "at_the_top": {"bonds_to_the_slab_Å": {"C1–Sc(s)": [2.52], "H4–Al(s)": [1.88], "H4–Sc(s)": [1.95], "C5–Sc(s)": [2.51], "C6–Al(s)": [2.44], "C12–Al(s)": [2.41]}, "own_bonds_Å": {"C1–C5": 1.42, "C5–C6": 1.45, "C6–C8": 1.44, "C8–C10": 1.4, "C5–C12": 1.45, "C10–C12": 1.42}, "bader_charge_e": -1.35, "bader_charges_e": {"C1": -0.14, "C5": -0.12, "C6": -0.31, "C8": -0.15, "C10": -0.08, "C12": -0.3}, "work_function_eV": {"clean": 4.43, "with_it": 3.92}, "d_band_centre_of_the_bonded_atoms_when_clean_eV": 1.95, "largest_move_of_a_slab_atom_Å": 0.24, "wavenumbers_cm-1": "788i 69 87 113 147 190 252 327 342 392 566 590 696 718 749 795 807 813 844 909 976 1011 1028 1039 1058 1213 1236 1300 1338 1360 1375 1407 1468 3025 3094 3102 3104 3114 3128", "structure_Å": "C1 0.00 0.00 2.50; H2 -0.15 -1.04 2.79; H3 -0.71 0.70 2.94; H4 -1.00 -0.01 1.19; C5 1.34 0.45 2.35; C6 2.53 -0.37 2.25; H7 2.54 -1.44 2.44; C8 3.66 0.49 2.48; H9 4.68 0.15 2.67; C10 3.20 1.81 2.56; H11 3.82 2.69 2.74; C12 1.79 1.83 2.37; H13 1.14 2.67 2.60; Sc(s) 0.57 -0.16 0.04; Al(s) -2.35 -0.23 -0.09; Al(s) 3.50 -0.31 0.02; Al(s) 1.98 2.43 0.04"}}, "run_times": ["a search for a fragment's poses with the learned potential PET-MAD (77 atoms): 967 s on 16 vCPUs (AMD EPYC).", "a search for a step's saddles with the learned potential PET-MAD (77 atoms): 771 s on 16 vCPUs (AMD EPYC).", "rev-vdW-DF2 search for a saddle and its ends in our DFT code, with the learned potential PET-MAD choosing the steps, 2 runs (77 atoms): 342 to 759 s each on 16 vCPUs (AMD EPYC).", "rev-vdW-DF2 relaxation of a slab in our DFT code (64 atoms): 17 s on 16 vCPUs (AMD EPYC).", "rev-vdW-DF2 single point on a slab in our DFT code, with a search for lower electronic states, 3 runs (64 to 77 atoms): 14 to 187 s each on 16 vCPUs (AMD EPYC).", "r²SCAN+rVV10 single point on a slab in our DFT code, with a search for lower electronic states, 2 runs (64 to 77 atoms): 59 to 92 s each on 16 vCPUs (AMD EPYC).", "optB88-vdW single point on a slab in our DFT code, with a search for lower electronic states, 2 runs (64 to 77 atoms): 23 to 35 s each on 16 vCPUs (AMD EPYC).", "RPBE single point on a slab in our DFT code, with a search for lower electronic states, 2 runs (64 to 77 atoms): 12 to 18 s each on 16 vCPUs (AMD EPYC).", "searches for saddles and their ends with a learned potential, and not DFT (77 atoms): 25 s on one shared H100.", "rev-vdW-DF2 force constants of an adsorbate by finite differences in our DFT code, 3 runs (77 atoms): 274 to 299 s each on 16 vCPUs (AMD EPYC)."]}